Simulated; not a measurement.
{"formula": "YSb2", "space_group": "C2/m", "property": "electric field gradients and quadrupole couplings", "method": {"name": "r²SCAN+rVV10", "program": "dft", "known_error": "In our tests on 74 crystals, 83 quadrupole couplings of various elements lay typically 10% from the measured ones, and within 25% four times in five, though small ones can be far off."}, "notes": ["The gradients are for atoms at rest. Vzz is the tensor's principal value of largest size. A coupling is the size of eQVzz/h, for the isotope's tabulated quadrupole moment Q (Stone, IAEA, INDC(NDS)-0833, 2021). A site's number counts its element's sites in the structure's order.", "Spin–orbit coupling is left out, which can move the gradients at and beside Sb. In our tests it moved some heavy elements' by next to nothing, and Bi's in Bi₂Se₃ by over half."], "caution": "Some of these results are doubtful; see the notes after them.", "structure": {"cell": {"a": 6.007, "b": 6.147, "c": 9.076, "beta": 99.45}, "sites": [["Y", "4i", 0.2008, 0, 0.722], ["Sb", "4g", 0, 0.2477, 0], ["Sb", "4i", 0.3287, 0, 0.3732]], "relaxed_in": "r²SCAN+rVV10", "starting_structure": "a calculated one from the Alexandria database"}, "values": {"sites": {"Y": {"Vzz_1e21_V_per_m2": 1.83, "asymmetry": 0.69}, "Sb1": {"Vzz_1e21_V_per_m2": -36.4, "asymmetry": 0.01, "Vzz_axis": "at 87° to its shortest bond (to Sb)", "isotope": "121Sb", "quadrupole_coupling_size_MHz": 478, "highest_NQR_line_MHz": 143}, "Sb2": {"Vzz_1e21_V_per_m2": 36.7, "asymmetry": 0.07, "Vzz_axis": "towards a neighbouring Sb", "isotope": "121Sb", "quadrupole_coupling_size_MHz": 482, "highest_NQR_line_MHz": 144}}}, "ground_state": {"method": "r²SCAN+rVV10", "program": "dft", "energy_above_hull_meV_per_atom": 48, "magnetic_order": "none"}, "notes_on_the_results": {"notes": ["By Löwdin's projections, Sb1's p orbital along the axis of Vzz holds 1.39 electrons, and the two across it 1.01 each on average; Sb2's p orbital along the axis of Vzz holds 0.96 electrons, and the two across it 1.36 each on average. These counts move charge from anions to cations, so they compare only between sites with like neighbours, and to about 0.03 electron. In our tests such counts followed large changes of a gradient, but not always those of about 10%.", "At Y, a coarser mesh of k-points may change the gradient by up to a quarter, or by 0.04 × 10²¹ V/m² where it is small."]}, "run_times": {"this_property": ["r²SCAN+rVV10 single point with electric field gradients, 2 runs (6 atoms): 15 s (2,527 k-points) and 23 s (1,296 k-points) on 16 vCPUs.", "r²SCAN+rVV10 single point (6 atoms, 600 k-points): 18 s on 16 vCPUs (Intel Xeon).", "Together these used 15 vCPU-minutes."]}}